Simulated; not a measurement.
{"formula": "Rb2SrThS4", "space_group": "P2/m", "property": "point defect", "of": {"defect": "Th vacancy"}, "method": {"name": "HSE06 supercell at one k-point, with the atoms held where r²SCAN+rVV10 left them after a search in PBEsol, and corrected for its size", "program": "VASP 6.6.1, with our DFT code for the band gap and the permittivities, and pydefect 0.10.1 for the correction", "known_error": "This sort of defect wasn't checked systematically, but donors' levels deeper than 0.1 eV were 0.3 eV from measured ones on average, and anion vacancies' 0.5 eV; it binds localised holes less deeply than our study in r²SCAN, by up to 2 eV in the widest gaps."}, "notes": ["Charges from +4 to −4 were calculated, in a supercell of 48 atoms whose images lie 11.3 Å apart. There, at one mean-value k-point, away from Γ, VASP relaxed 69 defect structures with PBEsol, and then, with r²SCAN+rVV10, the best at each charge that the defect held. A relaxation stops, often at its first step in the second functional, once it is predicted to gain under 4 meV more in the first or 8 meV in the second, and that gain is counted. One that runs out of steps may have up to 50 meV left. The size correction (after Kumagai and Oba) uses a static permittivity of 7.2 to 12.3 by axis.", "The remaining notes are on the crystal's structure and ground state.", "The gap in r²SCAN+rVV10 is typically 20 to 30% too narrow, by our tests."], "caution": "Some of these results are doubtful; see the notes after them.", "structure": {"cell": {"a": 7.405, "b": 4.277, "c": 7.987, "beta": 107.87}, "sites": [["Rb", "1a", 0, 0, 0], ["Rb", "1e", 0.5, 0.5, 0], ["Sr", "1f", 0, 0.5, 0.5], ["Th", "1g", 0.5, 0, 0.5], ["S", "2m", 0.2556, 0, 0.701], ["S", "2n", 0.2831, 0.5, 0.3007]], "relaxed_in": "r²SCAN+rVV10", "starting_structure": "a calculated one from the Alexandria database"}, "values": {"stable_charges": null, "transition_levels": null}, "ground_state": {"method": "r²SCAN+rVV10", "program": "our DFT code", "energy_above_hull_meV_per_atom": 1, "magnetic_order": "none"}, "notes_on_the_results": {"notes": ["VASP then ran HSE06 on ten of the defect's structures and on the perfect cell, with the atoms held. Those are the states that were stable in r²SCAN or might become so, and the hybrid hasn't tested any other charge. The valence-band top is the perfect cell's highest level, moved by r²SCAN's step from its k-point to the true top, and the gap of 3.2 eV is HSE06's by our DFT code. These values leave out spin–orbit coupling, which hardly changes the ground state's gap.", "Its levels in HSE06 aren't settled, since not every run finished soundly.", "Counting from the valence-band top, the study from r²SCAN+rVV10's energies, in the same gap, has (+2/+1) at 0.70 eV; (+1/0) at 1.01 eV; (0/−3) unsettled at 1.61 eV; (−3/−4) at 2.53 eV. That study's energy at a charge of −3 isn't plain r²SCAN's, whose self-interaction tends to spread a carrier. The trapped hole's energy is taken from its orbital, as calculated in the same structure without that carrier.", "These further numbers aren't settled. By HSE06's own states, at +4, +3, +2, +1, 0, −1, −2, −3 and −4, (+4/+2) lies 0.12 eV above the valence-band top, (+2/+1) lies 0.86 eV above the valence-band top, (+1/0) lies 0.97 eV above the valence-band top, (0/−2) lies 1.41 eV below the conduction-band bottom, the metastable (−3/−4) lies 1.14 eV below the conduction-band bottom and (−2/−4) lies 1.09 eV below the conduction-band bottom."]}, "run_times": {"this_property": ["Our DFT code, r²SCAN single point, 2 runs (8 atoms): 8 s (36 k-points) and 12 s (168 k-points) on 4 vCPUs.", "Our DFT code, r²SCAN single point with band energies, 3 runs (8 atoms): from 12 s (36 k-points, bands at 30 k-points) to 15 s (36 k-points, bands at 108 k-points) on 4 vCPUs, summing to 40 s.", "Our DFT code, HSE06 single point with band energies (8 atoms, 48 k-points, bands at 4 k-points): 67 s on 16 vCPUs (Intel Xeon).", "Our DFT code, r²SCAN DFPT Γ-point phonons, permittivity and Born charges with their ground state (8 atoms, 60 k-points, further k-points of its own for the field's response): 36 s on 16 vCPUs (Intel Xeon).", "pydefect, finite-size charge corrections, 84 runs: 2 to 5 s each on 4 vCPUs, summing to 4.1 min.", "Its runs, timed or not, include those on the perfect crystal, and the semilocal search for the defect's structures."]}}